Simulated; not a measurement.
{"material": "amorphous Ta₅₄Lu₃₅Al₁₁ oxide", "nominal_atomic_percent": {"Al": 3.62, "Lu": 11.51, "O": 67.11, "Ta": 17.76}, "how_its_cells_were_made": "The learned potential PET-MAD-S 1.6 cooled 6 melts of about 101 atoms (starting temperature 4200 to 4500 K) at 93 to 99 K/ps, with its pressure corrected to DFT's, to 45% of their starting temperature, and then to 300 K in a few ps. VASP, in r²SCAN+rVV10 without spin, then relaxed each glass's atoms and volume at 0 K. Springs kept the hot anions from pairing. So fast a quench leaves more disorder than a real glass has, and the composition may really crystallise or unmix.", "cell": "Number 1 of 6. One cell's values scatter about the glass's.", "atoms_in_the_cell": {"Al": 4, "Lu": 12, "O": 69, "Ta": 18}, "structure": {"method": "A learned potential's quench, last relaxed in r²SCAN+rVV10 by our DFT code.", "cubic_cell_side_angstrom": 10.867, "positions_angstrom": {"Al": [[9.67, 4.98, 7.84], [0.21, 7.18, 9.67], [8.65, 8.5, 5.24], [7.48, 0.02, 10.26]], "Lu": [[8.31, 5.87, 0.98], [5.87, 8.92, 7.68], [6.4, 8.93, 2.52], [9.53, 5.41, 4.43], [3.31, 10.53, 3.31], [6.82, 2.96, 0.27], [9.28, 2.28, 6.35], [3.85, 7.21, 5.3], [9.8, 1.58, 2.92], [2.33, 2.39, 1.42], [4.03, 3.35, 5.13], [2.28, 2.03, 8.94]], "O": [[7.85, 2.4, 2.14], [10.08, 8.09, 6.39], [7.25, 1.55, 6.75], [8.05, 4.07, 5.3], [9.06, 3.99, 0.24], [3.92, 5.75, 9.4], [0.97, 2.28, 7.13], [10.74, 3.74, 3.42], [8.94, 9.7, 9.6], [3.64, 5.29, 6.51], [0.03, 2.03, 1.11], [1.19, 9.69, 6.15], [8.27, 5.87, 7.49], [1.63, 6.63, 10.44], [7.63, 9.77, 4.46], [2.8, 1.03, 4.99], [2.22, 0.19, 7.82], [2.36, 0.68, 10.77], [8.39, 1.55, 10.31], [5.41, 10.54, 3.72], [2.45, 4.29, 8.39], [6.24, 6.87, 1.33], [7.95, 9.07, 6.97], [3.98, 1.09, 1.76], [3.26, 9.36, 9.69], [8.63, 7.81, 2.08], [8.22, 4.93, 2.86], [1.71, 4.63, 1.48], [2.44, 8.63, 4.14], [5.78, 4.98, 4.29], [3.74, 8.59, 7.07], [5.81, 4.08, 6.54], [5.92, 8.08, 9.65], [0.18, 5.87, 8.42], [3.45, 3.25, 10.59], [4.29, 0.83, 9.17], [9.71, 10.63, 1.58], [10.73, 1.26, 4.85], [4.03, 5.8, 0.87], [0.9, 3.6, 10.11], [2.83, 3.18, 3.3], [0.49, 8.62, 8.61], [7.45, 9.65, 0.69], [9.45, 3.32, 8.38], [5.89, 5.82, 8.21], [0.34, 9.09, 0.33], [1.7, 6.95, 6.35], [10.13, 8.81, 4.07], [5.82, 7.3, 6.18], [5.83, 4.04, 2.05], [5.87, 3.03, 8.97], [1.87, 4.15, 5.32], [6.81, 5.12, 10.48], [5.37, 10.85, 6.42], [5.17, 7.5, 3.54], [6.02, 0.86, 0.2], [0.62, 6.34, 4.01], [5.71, 2.2, 4.36], [10.52, 4.65, 6.31], [0.11, 0.94, 9.74], [8.16, 1.67, 4.43], [9.92, 0.25, 7.15], [8.05, 6.84, 5.0], [1.46, 0.31, 2.3], [4.53, 9.45, 1.36], [9.54, 7.18, 10.54], [3.31, 5.75, 3.58], [6.59, 10.75, 8.74], [4.02, 2.52, 7.23]], "Ta": [[4.29, 0.04, 0.21], [5.0, 5.82, 2.62], [2.43, 4.94, 10.55], [1.53, 5.14, 6.9], [5.5, 6.44, 10.33], [10.01, 2.68, 10.18], [9.63, 9.46, 7.81], [7.11, 3.44, 3.57], [2.35, 9.25, 8.13], [5.63, 1.38, 7.93], [1.27, 0.8, 6.02], [1.55, 4.63, 3.41], [4.62, 4.38, 8.06], [6.86, 5.72, 6.28], [0.59, 0.08, 0.59], [0.75, 8.18, 4.94], [9.23, 8.9, 0.73], [6.6, 0.5, 4.98]]}}, "density": {"method": "The volume that VASP's r²SCAN+rVV10 gave after the learned potential's quench.", "known_error": "It was 4% from the measured density (root mean square) in 45 oxide glasses and dense films.", "g_per_cm3": 8.5}, "thermal_conductivity": {"method": "Calculated by the harmonic theory of Allen and Feldman, in r²SCAN+rVV10 without spin, by our plane-wave PAW DFT code. That relaxed the cell's atoms again at its volume, to 0.003 eV/Å, and found its force constants by perturbation theory, at 500 eV and Γ. They were interpolated to 4×4×4 wavevectors, with the long-ranged forces of the Born charges. A mode's diffusivity sums its couplings to the others by the heat flux, and we gave that sum's delta function a Gaussian's standard deviation of 1.1 meV, which is four spacings of the lower half of the modes. The modes have Bose–Einstein statistics, and the structure is frozen at every temperature. Anharmonicity, the long free paths of sound waves, any electrons' heat and a film's interfaces are left out.", "known_error": "It usually reads low, and it failed its check on films. For about 55 bulk oxide glasses at room temperature, it gave a median 0.8 of the measured value, and 0.65 to 1.1 for eight in ten. About a quarter of those were measured as diffusivities, which we multiplied by our own heat capacities. For 19 oxide and nitride films the median was 0.8 too, but that range was 0.5 to 1.6, and it predicted the changes between one laboratory's films no better than assuming none. In–Zn and In–Ga–Zn oxides read 0.45 to 0.75, and no oxide of Hf or Zr could be checked. Other temperatures are nearly unchecked, and the cold values can be much lower still, as Si₃N₄'s was at 100 K.", "at_300_k_w_per_m_k": 0.741, "along_x_y_and_z_at_300_k_w_per_m_k": [0.766, 0.666, 0.79], "by_temperature_w_per_m_k": {"100 K": 0.364, "150 K": 0.5, "200 K": 0.605, "250 K": 0.683, "300 K": 0.741, "400 K": 0.814, "500 K": 0.856, "600 K": 0.881}}, "dielectric_response": {"method": "Perturbation theory in r²SCAN+rVV10 by our DFT code, on a shifted 2×2×2 mesh, with the ions' part from the harmonic modes at Γ. One soft mode can dominate that part in a cell.", "known_error": "These weren't themselves checked against measurements. In 356 oxide cells both constants were a median 2% above those of a method in VASP, whose static constant erred by about 25% against measured oxides. That one was 1.6 to 1.8 times too high for five of nine films with much La or Zr, and only 0.4 to 0.6 of the four highest measured constants, those of Nb₂O₅, SrTa₂O₆, LaLuO₃ and a bismuth borate.", "electronic_dielectric_constant": 4.23, "static_dielectric_constant": 17.4, "mean_born_charges_e": {"Al": 3.16, "Lu": 3.93, "O": -2.35, "Ta": 5.68}}, "run_times": ["r²SCAN+rVV10 relaxation, perturbation theory with a field and Allen–Feldman sums in our DFT code (103 atoms): 815 s on 16 vCPUs (AMD EPYC)."]}